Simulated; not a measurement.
{"formula": "Sc3RhPtGa3Ge", "space_group": "P-6", "property": "Bader charges", "method": {"name": "r²SCAN, with Bader's analysis of the density", "program": "our DFT code", "known_error": "In our tests on over 100 crystals, our DFT code's and VASP's mean charges of an element differed by 0.01 e in the median, and by about 0.3 e at most, in perchlorates, where our DFT code's match a calculation with all the electrons."}, "notes": ["A Bader charge is not an oxidation state: in a salt it's usually smaller, and in an alloy it also counts how the atoms share the space.", "Our own script averages the atoms' charges, and gives any maximum of the density on a bond between two like atoms of a non-metal or metalloid to those atoms.", "Electrons between the atoms, as in an electride, count as an atom's unless the density has a maximum there.", "The values leave out spin–orbit coupling."], "structure": {"cell": {"a": 6.867, "c": 3.82}, "sites": [["Sc", "3j", 0.0041, 0.4128, 0], ["Rh", "1a", 0, 0, 0], ["Pt", "1d", "1/3", "2/3", 0.5], ["Ga", "3k", 0.0112, 0.7572, 0.5], ["Ge", "1f", "2/3", "1/3", 0.5]], "relaxed_in": "r²SCAN", "starting_structure": "a calculated one from the Open Quantum Materials Database"}, "values": {"mean_charges_e": {"Sc": 1.61, "Rh": -1.41, "Pt": -2.01, "Ga": 0.04, "Ge": -1.52}, "mean_basin_volumes_Å3": {"Sc": 11.1, "Rh": 21.6, "Pt": 26.7, "Ga": 16.4, "Ge": 25.3}}, "ground_state": {"method": "r²SCAN", "program": "our DFT code", "energy_above_hull_meV_per_atom": 0, "magnetic_order": "none"}, "run_times": {"this_property": ["Our DFT code, r²SCAN single point with Bader charges (9 atoms, 637 k-points): 42 s on 4 vCPUs (AMD EPYC)."]}}